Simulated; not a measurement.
{"formula": "Cs2NbTe3", "space_group": "Cmcm", "property": "effective masses", "method": {"name": "r²SCAN+rVV10 without spin–orbit coupling or phonons, as the bare bands' conductivity masses, averaged over each edge's carriers at 300 K", "program": "The DFT code and BoltzTraP2 26.3.1", "known_error": "We have no test on magnets or on bands as narrow as its holes', whose masses depend strongly on the functional, and whose real carriers often hop as small polarons."}, "notes": ["A carrier's mass is the harmonic mean over directions.", "The distance to the next band is the least at one k-point, among the states within 0.1 eV of the edge.", "A density-of-states mass is that of one band with both spins which would hold as many carriers.", "Spin–orbit coupling on its heavy atoms can change the masses markedly.", "Spin–orbit coupling splits a degenerate valence top, and can make the holes' density-of-states mass lighter.", "The moments are held in their order, which a real crystal may have lost at 300 K. Another order, even of nearly the same energy, can halve or double a heavy mass.", "Values are capped at 50 mₑ. A heavier mass is only rough, and the interpolation's noise can make it far too light.", "Coordinates of k are in the reciprocal axes of the conventional cell.", "The remaining notes are on the crystal's structure and ground state.", "Without a U, the gap in r²SCAN+rVV10 of a compound with moments on an open d shell can be several times too narrow.", "r²SCAN+rVV10 can choose the wrong magnetic order, or give one to a crystal that really has none."], "caution": "Some of these results are doubtful; see the notes after them.", "structure": {"cell": {"a": 13.179, "b": 10.24, "c": 7.593}, "sites": [["Cs", "8g", 0.1543, 0.1746, 0.25], ["Nb", "4c", 0, 0.5915, 0.25], ["Te", "4c", 0, 0.8476, 0.25], ["Te", "8e", 0.362, 0, 0]], "relaxed_in": "r²SCAN+rVV10", "starting_structure": "a calculated one from the Open Quantum Materials Database"}, "values": {"electron_mass_mₑ": 2.6, "electron_masses_by_direction_mₑ": {"along c": 1.1, "along a": 6.8, "along b": 8.2}, "electron_density_of_states_mass_mₑ": 2.1, "effective_density_of_conduction_states_at_300_K_per_cm3": 7.4e+19, "conduction_bottom_at": "zone-boundary point k = (1, 0, 0)", "distance_to_the_next_conduction_band_of_its_spin_eV": 0.01, "distance_to_the_conduction_bottom_of_the_other_spin_eV": 0.09, "hole_mass_mₑ": 11, "hole_masses_by_direction_mₑ": {"along c": 4.3, "along b": 38, "along a": "over 50"}, "hole_density_of_states_mass_mₑ": 10, "effective_density_of_valence_states_at_300_K_per_cm3": 8.2e+20, "valence_top_at": "zone-boundary point k = (0, 0, 0.5)", "distance_to_the_next_valence_band_of_its_spin_eV": 0.0, "distance_to_the_valence_top_of_the_other_spin_eV": 0.5}, "ground_state": {"method": "r²SCAN+rVV10", "program": "dft", "energy_above_hull_meV_per_atom": 57, "magnetic_order": "ferromagnetic", "kind_of_order_is_decided_in_this_method": false}, "notes_on_the_results": {"notes": ["Holes, whose edge lies at the zone-boundary point k = (0, 0, 0.5): 4.35 mₑ along c, 38.3 along b and 74 along a, with a harmonic mean of 11.1. Their density-of-states mass, that of one band with both spins which would hold as many carriers as all their valleys do, is 10.3 mₑ. Two bands of one spin meet at the edge, to within 5 meV. The other spin's edge lies about 0.50 eV lower.", "The gap of these bands, 0.74 eV, is well under HSE06's, 1.38, so their edges may be other states than the real ones, or have other shapes.", "The remaining notes are on the crystal's structure and ground state.", "The magnetic order is undecided, since the lowest states are too close to rank with confidence."]}, "run_times": {"this_property": ["r²SCAN+rVV10 single point with band energies, 7 runs (12 atoms, 96 k-points, spin-polarised): from 21 s (bands at 154 k-points) to 81 s (bands at 320 k-points) on 16 vCPUs, summing to 5.8 min.", "BoltzTraP2, band interpolation and Boltzmann transport (12 atoms, 7 bands, 414 irreducible k-points): 6 s on 4 vCPUs (AMD EPYC).", "Together these used 92 vCPU-minutes."]}}